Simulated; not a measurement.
{"guest": "Sb", "face": "CoSi₂(111)", "about": "Sb in place of Co, from the face inwards. That bears on whether it gathers at the face of a growing film of CoSi2, or is buried in it. The face was cut from the crystal with a = 5.35 Å, with Si outermost. ", "method": "Plane-wave PAW DFT in VASP 6.6.1, with its usual datasets at 450 eV. rev-vdW-DF2 made the structures, from the proposals of the learned potential PET-MAD. RPBE, BEEF-vdW and r²SCAN+rVV10 are single points on those, with all lengths scaled to each one's own lattice. The face is an ideal one, in a small cell with no other defect, and energies are electronic unless they say otherwise. The slab is Co16Si32, 10.7 Å thick with its lowest 12 atoms held, in a cell of 0.50 nm² by 24.3 Å. Its k-mesh is 3×3 for structures and 5×5 for energies, which are extrapolated from a Gaussian smearing of 0.2 eV, and have a dipole correction. The slab's runs have no spin, and each state was tested for a magnet from one start in rev-vdW-DF2. Against rev-vdW-DF2's, lengths are +0.7% in RPBE, +0.2% in BEEF-vdW, -0.7% in r²SCAN+rVV10. The guest is counted from SbH3 less 3/2 H2, in the gas, and the atom that it replaces from ferromagnetic solid Co, which needn't be in equilibrium with this compound.", "search": "One Co atom was replaced in each of 2 of its planes. At each site, PET-MAD relaxed 32 starts up to 1.5 Å off the site, and DFT the lowest one or two that stayed within 2.4 Å of it and left the other atoms on theirs. Any structure in which whole planes of the film had slid was set aside, even if lower, since these values are for the unfaulted film. The guest may be lower between the atoms, on top of the face, or where a neighbour has filled the site, none of which is sought here, and nor is any barrier.", "known_errors": ["Our check against measurements, mostly quoted ones, had only lone atoms in pure metals, with no halogen and only two on a lattice site. It added the interstitials' zero-point energies. For the deepest H's energy against the enthalpy of solution in the bulk, in 14 cases (H), rev-vdW-DF2 was off by a mean 0.11 eV (24% of their mean size), and by 21% in the changes between them, which met our mark. The first figure is 42% in RPBE, 52% in BEEF-vdW and 23% in r²SCAN+rVV10. For the face's state against the deepest, beside the enthalpy of segregation, in 15 cases (C, S, Si and H), rev-vdW-DF2 was off by a mean 0.29 eV (23% of their mean size), and by 56% in the changes between them, which missed our mark. The first figure is 25% in RPBE, 25% in BEEF-vdW and 30% in r²SCAN+rVV10. Those on a lattice site were off by 0.70 eV (50%) and 0.75 eV (79%), against measurements that we had marked beforehand as weak.", "In random samples, the differences between a case's states and tops moved by a mean 0.01 eV (1% of their mean size) and at most 0.10 eV, in 174 cases, with two more k-points each way in rev-vdW-DF2. Lone atoms' formation energies then moved by a mean 0.01 eV (1% of their mean size) and at most 0.14 eV, in 171 cases. The Bader charges' grid wasn't tested.", "Our DFT code, a second code with its own datasets, differed on the energies between states and tops by a mean 0.02 eV (1% of their mean size) and at most 0.14 eV, in 122 cases, and in r²SCAN+rVV10 by a mean 0.02 eV (1% of their mean size) and at most 0.15 eV, in 122 cases. It didn't repeat the formation energies.", "On lattice sites, a larger slab moved those differences in rev-vdW-DF2 by a mean 0.11 eV (13% of their mean size) and at most 0.53 eV, in 18 cases, and the formation energies by a mean 0.09 eV (5% of their mean size) and at most 0.59 eV, in 20 cases.", "Between the atoms, a larger slab moved those differences in rev-vdW-DF2 by a mean 0.08 eV (4% of their mean size) and at most 0.37 eV, in 9 cases, and the formation energies by a mean 0.05 eV (4% of their mean size) and at most 0.20 eV, in 9 cases.", "With three times the starts, on the same potential, 1 of 119 states and 1 of 15 tops were new or over 0.05 eV lower."], "sites": [{"site_under_the_outermost_atoms_Å": 0.7, "the_guest_lies": "beside or over the vacancy, rather than in it", "formation_energy_eV": {"rev-vdW-DF2": -0.41, "RPBE": 0.02, "BEEF-vdW": -0.36, "r²SCAN+rVV10": -0.5, "range": "0.52 eV, 161% of their mean size", "signs": "too near zero to tell"}, "energy_over_that_at_3.8_Å_eV": {"rev-vdW-DF2": -2.66, "RPBE": -2.55, "BEEF-vdW": -2.75, "r²SCAN+rVV10": -2.87, "range": "0.32 eV, 12% of their mean size", "signs": "agree"}, "in_rev-vdW-DF2": {"move_off_the_site_Å": 2.28, "height_over_the_clean_face's_outermost_atoms_Å": 1.59, "nearest_neighbours_Å": {"Si": [2.69, 2.69, 2.69]}, "bader_charge_e": 0.06, "largest_move_of_a_film_atom_Å": 0.07, "it_and_its_neighbours_Å": "Sb 0.00 0.00 1.59; Si 1.88 -1.08 0.00; Si 0.00 2.17 0.00; Si -1.88 -1.08 0.00"}}, {"site_under_the_outermost_atoms_Å": 3.8, "the_guest_lies": "in the site", "formation_energy_eV": {"rev-vdW-DF2": 2.25, "RPBE": 2.57, "BEEF-vdW": 2.39, "r²SCAN+rVV10": 2.37, "range": "0.32 eV, 13% of their mean size", "signs": "agree"}, "in_rev-vdW-DF2": {"move_off_the_site_Å": 0.29, "height_over_the_clean_face's_outermost_atoms_Å": -3.49, "nearest_neighbours_Å": {"Si": [2.64, 2.64, 2.64, 2.66, 2.66, 2.66, 2.78, 2.85]}, "bader_charge_e": -0.41, "largest_move_of_a_film_atom_Å": 0.82, "it_and_its_neighbours_Å": "Sb 0.00 0.00 -3.49; Si 0.00 2.47 -2.56; Si -2.14 -1.24 -2.56; Si 2.14 -1.24 -2.56; Si 2.11 1.22 -4.55; Si -2.11 1.22 -4.55; Si 0.00 -2.44 -4.55; Si 0.00 0.00 -6.27; Si 0.00 0.00 -0.64"}}], "doubts": ["Some of these results are doubtful; see the notes after them."], "notes_on_the_results": {"doubts": ["The state at 3.8 Å isn't the lowest that was found. A structure with one of the film's atoms moved by over 1.5 Å lies 0.30 eV lower, in rev-vdW-DF2 on the structures' mesh, and such structures weren't sought for themselves."]}, "run_times": ["rev-vdW-DF2 single points on a crystal at several volumes in VASP, 2 runs (2 to 3 atoms): 390 to 432 s each on 16 vCPUs (AMD EPYC).", "RPBE single points on a crystal at several volumes in VASP, 2 runs (2 to 3 atoms): 37 to 76 s each on 16 vCPUs (AMD EPYC).", "BEEF-vdW single points on a crystal at several volumes in VASP, 2 runs (2 to 3 atoms): 399 to 445 s each on 16 vCPUs (AMD EPYC).", "r²SCAN+rVV10 single points on a crystal at several volumes in VASP, 2 runs (2 to 3 atoms): 148 to 214 s each on 16 vCPUs (AMD EPYC).", "a search with the learned potential PET-MAD, 3 runs (48 atoms): 49 to 98 s each on 16 vCPUs (AMD EPYC).", "rev-vdW-DF2 relaxation of a slab in VASP, with the learned potential PET-MAD choosing the steps, 5 runs (48 atoms): 300 to 400 s each on 16 vCPUs (AMD EPYC).", "rev-vdW-DF2 single point on a slab in VASP, with Bader's charges by critic2, 3 runs (48 atoms): 292 to 617 s each on 16 vCPUs (AMD EPYC, Intel Xeon).", "RPBE, BEEF-vdW and r²SCAN+rVV10 single points on a slab in VASP, 3 runs (48 atoms): 1,545 to 1,640 s each on 16 vCPUs (AMD EPYC, Intel Xeon).", "rev-vdW-DF2 test for spin in VASP, 3 runs (48 atoms): 467 to 588 s each on 16 vCPUs (AMD EPYC, Intel Xeon).", "rev-vdW-DF2 relaxation of a molecule, and its single points in four functionals, in VASP, 2 runs (2 to 4 atoms): 132 to 213 s each on 16 vCPUs (AMD EPYC)."]}